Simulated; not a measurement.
{"formula": "CsNaZnTe2", "space_group": "C2/c", "property": "Bader charges", "method": {"name": "r²SCAN+rVV10, with Bader's analysis of the density", "program": "our DFT code", "known_error": "In our tests on over 100 crystals, our DFT code's and VASP's mean charges of an element differed by 0.01 e in the median, and by about 0.3 e at most, in perchlorates, where our DFT code's match a calculation with all the electrons."}, "notes": ["A Bader charge is not an oxidation state: in a salt it's usually smaller, and in an alloy it also counts how the atoms share the space.", "Our own script averages the atoms' charges, and gives any maximum of the density on a bond between two like atoms of a non-metal or metalloid to those atoms.", "The values leave out spin–orbit coupling.", "The remaining notes are on the crystal's structure and ground state.", "The gap in r²SCAN+rVV10 is typically 20 to 30% too narrow, by our tests.", "With spin–orbit coupling a gap in r²SCAN+rVV10 is usually too narrow, so it needn't be nearer the real one than the gap without."], "values": {"mean_charges_e": {"Cs": 0.78, "Na": 0.82, "Zn": 0.59, "Te": -1.1}, "mean_basin_volumes_Å3": {"Cs": 43.5, "Na": 10.5, "Zn": 17.4, "Te": 54.0}}, "structure": {"cell": {"a": 8.818, "b": 13.281, "c": 7.204, "beta": 121.72}, "sites": [["Cs", "4e", 0, 0.1232, 0.25], ["Na", "4e", 0, 0.7556, 0.25], ["Zn", "4e", 0, 0.5007, 0.25], ["Te", "8f", 0.1835, 0.3918, 0.1237]], "relaxed_in": "r²SCAN+rVV10", "starting_structure": "a calculated one, made by putting other elements into a structure from the Materials Project or the Crystallography Open Database and relaxing it with the learned potential PET-OMat"}, "ground_state": {"method": "r²SCAN+rVV10", "program": "our DFT code", "energy_above_hull_meV_per_atom": 24, "magnetic_order": "none"}, "run_times": {"this_property": ["Our DFT code, r²SCAN+rVV10 single point with Bader charges (10 atoms, 105 k-points): 20 s on 16 vCPUs (Intel Xeon)."]}}